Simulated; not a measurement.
{"material": "amorphous Al₅₆Hf₄₄ oxide", "family": "amorphous high-κ oxides", "design": {"base": "Al", "second": "Hf", "second_percent": 44, "third": null, "third_percent": 0, "fourth": null, "fourth_percent": 0, "nitrogen": 0}, "nominal_atomic_percent": {"Al": 20.59, "Hf": 16.18, "O": 63.24}, "method": "One cell of this glass, which learned potentials quenched from the melt and DFT then relaxed. One cell's values scatter about the glass's. Springs kept the hot anions from pairing. So fast a quench leaves more disorder than a real glass has, and the composition may really crystallise or unmix. VASP then calculated the cells in r²SCAN+rVV10 at one k-point, without spin. A cell counts as relaxed if no force is over 0.15 eV/Å. A learned potential proposes how the ions follow a strain or a field, and directions in which it slides are pinned. That can leave one cell's modulus a fifth too high. The moduli are Voigt's averages, an upper bound. Neighbours are counted within 1.32 times the cation's usual distance to its three nearest anions, and their means are over the cations. The mean bond length averages each kind of bond's median. The formation energy is from the elements' crystals and molecules, whose runs had their own cutoff and k-meshes, with no correction. The electrons' responses are plain r²SCAN's. The spectrum is of independent electrons on a finer mesh, with the empty bands raised by HSE06's shift. Tauc's line is fitted where α is 30,000 to 200,000 per cm, and no gap is given where it ends well below the cells' lowest transitions. The index is at 633 nm, from ε∞ in a finite field, with that spectrum's dispersion.", "check_against_measurements": {"summary": "Against measurements on dense films and bulk glasses of oxides and oxynitrides, this method's mean error, and its root-mean-square error in a change, were: density 1% low and 5% (45 cases); Young's modulus 18% low and 21% (29 cases); index 1% high and 3% (34 cases); dielectric constant κ 3% low and 37% (76 cases); Tauc gap 13% low and 23% (31 cases, and 1 with no value). Over amorphous materials of all sorts, they were 1% high and 2% for 50 bond lengths, and 1% high and 13% for 53 coordination numbers. No formation energy or thermal conductivity was compared.", "properties": {"density": {"bar": "met", "least_change_taken_as_resolved": "12%"}, "Young's modulus": {"bar": "missed, with an error in a change of 21% (23% among films), against a bar of 11% and 64% for predicting no change", "least_change_taken_as_resolved": "26%"}, "refractive index": {"bar": "missed, with an error in a change of 4.1% among films, against a bar of 3.5% and 19% for predicting no change", "least_change_taken_as_resolved": "7%"}, "dielectric constant κ": {"bar": "missed, with an error in a change of 37% (45% among films), against a bar of 15% and 90% for predicting no change", "least_change_taken_as_resolved": "57%"}, "Tauc gap": {"bar": "missed, with an error in a change of 23%, against a bar of 9% and 39% for predicting no change", "least_change_taken_as_resolved": "26%"}, "mean bond length": {"bar": "missed, with an error in a change of 2.7% among films, against a bar of 2% and 22% for predicting no change", "least_change_taken_as_resolved": "4%"}, "mean coordination number": {"bar": "missed, with an error in a change of 13% (15% among films), against a bar of 10% and 69% for predicting no change", "least_change_taken_as_resolved": "17%"}}}, "atoms_in_the_cell": {"Al": 20, "Hf": 16, "O": 62}, "density_g_per_cm3": 6.723, "youngs_modulus_gpa": 147.412, "mean_coordination": 5.611, "mean_bond_length_angstrom": 1.98, "formation_energy_ev_per_atom": -3.466, "static_dielectric_constant": 16.22, "refractive_index": 1.919, "tauc_gap_ev": 5.809, "bulk_modulus_gpa": 120.984, "shear_modulus_gpa": 56.831, "electronic_dielectric_constant": 3.601, "hse06_gap_between_levels_at_gamma_ev": 5.714, "failures": [], "structure_from_the_learned_potential": {"cubic_cell_side_angstrom": 10.278, "positions_angstrom": {"Al": [[7.057, 4.852, 3.467], [6.357, 8.319, 6.131], [3.889, 8.09, 8.347], [6.539, 7.145, 9.184], [1.421, 9.662, 6.928], [9.382, 9.552, 1.788], [8.489, 6.748, 0.778], [9.883, 4.604, 1.395], [9.391, 5.568, 4.14], [5.508, 1.136, 6.33], [7.603, 1.928, 4.45], [3.793, 5.969, 5.429], [6.912, 8.051, 2.975], [1.272, 9.235, 9.825], [2.021, 1.829, 8.869], [2.622, 1.995, 5.664], [1.093, 6.627, 5.823], [5.147, 1.477, 9.278], [2.062, 4.434, 3.157], [3.103, 2.406, 0.99]], "Hf": [[4.222, 8.811, 1.199], [9.236, 7.32, 7.964], [9.349, 9.155, 5.087], [9.754, 1.772, 0.266], [6.79, 4.564, 6.53], [3.825, 4.465, 8.269], [0.043, 2.522, 4.019], [0.725, 4.117, 7.43], [1.491, 7.686, 2.91], [7.125, 3.967, 9.5], [6.298, 0.936, 1.623], [3.683, 9.011, 5.026], [8.957, 1.682, 7.37], [4.602, 3.039, 3.534], [1.763, 6.422, 10.213], [5.05, 5.647, 1.327]], "O": [[7.873, 5.613, 5.014], [2.249, 5.374, 6.501], [6.231, 1.584, 3.508], [0.746, 7.763, 8.9], [7.098, 5.734, 0.324], [4.23, 1.593, 2.064], [3.055, 8.798, 9.802], [7.5, 8.561, 4.516], [7.212, 1.669, 6.163], [0.296, 2.456, 8.663], [8.087, 8.408, 6.784], [8.771, 3.566, 0.361], [6.224, 6.451, 2.876], [2.48, 7.19, 4.746], [2.503, 2.791, 7.287], [3.336, 6.827, 1.514], [5.45, 9.811, 5.574], [1.177, 5.644, 2.059], [4.97, 7.403, 5.262], [1.139, 8.119, 1.042], [3.593, 4.872, 4.06], [7.301, 5.942, 8.026], [1.64, 0.151, 8.488], [0.158, 2.695, 6.067], [5.86, 9.305, 2.37], [3.367, 6.445, 8.832], [6.097, 3.903, 4.739], [10.05, 5.799, 6.866], [9.06, 0.892, 4.378], [8.354, 8.113, 1.912], [8.465, 3.365, 3.906], [4.876, 0.688, 7.823], [5.616, 8.026, 7.89], [6.31, 2.3, 0.078], [1.635, 1.662, 0.392], [2.996, 8.63, 6.939], [0.153, 9.301, 3.228], [8.386, 3.694, 7.681], [4.343, 2.038, 5.358], [5.785, 3.326, 7.924], [5.105, 0.085, 0.166], [3.645, 2.459, 9.537], [0.483, 8.202, 6.418], [3.11, 9.023, 3.02], [5.935, 4.042, 2.272], [1.786, 4.584, 9.167], [8.16, 7.817, 9.594], [0.575, 4.594, 4.293], [8.368, 0.765, 1.687], [8.702, 5.471, 2.467], [10.236, 7.091, 4.353], [2.217, 0.274, 5.562], [9.924, 5.899, 0.101], [3.234, 3.945, 1.82], [9.973, 0.101, 6.658], [8.392, 1.212, 9.128], [5.425, 7.501, 0.275], [4.836, 5.281, 6.709], [5.053, 4.728, 9.834], [0.278, 3.073, 2.059], [10.171, 10.031, 0.305], [2.178, 2.652, 4.037]]}}, "structure_relaxed_by_dft": {"cubic_cell_side_angstrom": 10.271, "positions_angstrom": {"Al": [[7.044, 4.863, 3.457], [6.344, 8.318, 6.123], [3.889, 8.089, 8.341], [6.523, 7.131, 9.186], [1.42, 9.645, 6.927], [9.384, 9.542, 1.781], [8.483, 6.751, 0.769], [9.883, 4.607, 1.388], [9.378, 5.54, 4.143], [5.487, 1.141, 6.332], [7.588, 1.964, 4.462], [3.788, 5.971, 5.43], [6.909, 8.044, 2.974], [1.265, 9.24, 9.815], [2.033, 1.828, 8.863], [2.581, 2.01, 5.671], [1.087, 6.614, 5.813], [5.155, 1.487, 9.27], [2.071, 4.429, 3.152], [3.108, 2.4, 0.993]], "Hf": [[4.217, 8.82, 1.205], [9.226, 7.318, 7.956], [9.339, 9.148, 5.084], [9.754, 1.78, 0.272], [6.796, 4.55, 6.518], [3.824, 4.457, 8.258], [0.057, 2.504, 4.013], [0.706, 4.109, 7.44], [1.487, 7.668, 2.901], [7.12, 3.972, 9.496], [6.3, 0.937, 1.626], [3.672, 9.014, 5.018], [8.952, 1.671, 7.362], [4.593, 3.025, 3.542], [1.772, 6.437, 10.193], [5.022, 5.631, 1.335]], "O": [[7.85, 5.625, 5.009], [2.248, 5.368, 6.497], [6.233, 1.587, 3.507], [0.744, 7.774, 8.878], [7.088, 5.737, 0.331], [4.227, 1.583, 2.072], [3.035, 8.765, 9.804], [7.49, 8.562, 4.511], [7.195, 1.678, 6.173], [0.296, 2.435, 8.655], [8.071, 8.402, 6.776], [8.774, 3.58, 0.348], [6.206, 6.451, 2.869], [2.475, 7.183, 4.743], [2.517, 2.804, 7.304], [3.311, 6.826, 1.519], [5.437, 9.811, 5.566], [1.175, 5.623, 2.047], [4.96, 7.4, 5.269], [1.102, 8.113, 1.04], [3.606, 4.876, 4.051], [7.297, 5.917, 8.037], [1.661, 0.15, 8.48], [0.258, 2.648, 6.055], [5.862, 9.297, 2.362], [3.371, 6.441, 8.817], [6.124, 3.863, 4.73], [10.042, 5.797, 6.854], [9.04, 0.903, 4.402], [8.35, 8.105, 1.909], [8.495, 3.387, 3.941], [4.864, 0.676, 7.827], [5.614, 8.011, 7.883], [6.303, 2.31, 0.091], [1.641, 1.656, 0.391], [2.987, 8.614, 6.932], [0.152, 9.302, 3.227], [8.436, 3.7, 7.643], [4.317, 2.053, 5.372], [5.797, 3.309, 7.927], [5.089, 0.095, 0.166], [3.651, 2.467, 9.536], [0.481, 8.192, 6.396], [3.1, 9.012, 3.014], [5.934, 4.036, 2.271], [1.78, 4.581, 9.164], [8.143, 7.819, 9.581], [0.585, 4.584, 4.284], [8.37, 0.767, 1.694], [8.692, 5.461, 2.465], [10.221, 7.071, 4.338], [2.21, 0.276, 5.559], [9.918, 5.906, 0.091], [3.248, 3.947, 1.812], [9.964, 0.08, 6.683], [8.367, 1.233, 9.121], [5.397, 7.492, 0.271], [4.84, 5.247, 6.685], [5.056, 4.733, 9.822], [0.271, 3.061, 2.046], [10.154, 10.033, 0.29], [2.194, 2.655, 4.012]]}}, "run_times": ["melt and quench on the learned potential PET-MAD-S 1.6 (with VASP's single points, to correct its pressure), 6 runs (98 to 103 atoms): 5,562 to 8,067 s each on 4 vCPUs (AMD EPYC).", "r²SCAN+rVV10 relaxation in VASP, 6 runs (98 to 103 atoms): 203 to 1,130 s each on 16 vCPUs (AMD EPYC, Intel Xeon).", "r²SCAN response to a field in VASP, 4 runs (98 to 103 atoms): 561 to 1,327 s each on 16 vCPUs (AMD EPYC, Intel Xeon).", "r²SCAN+rVV10 force constants in VASP, 4 runs (98 to 103 atoms): 543 to 728 s each on 16 vCPUs (AMD EPYC, Intel Xeon).", "r²SCAN+rVV10 elastic constants in VASP, 6 runs (98 to 103 atoms): 712 to 1,428 s each on 16 vCPUs (AMD EPYC, Intel Xeon).", "HSE06 levels in VASP, 4 runs (98 to 103 atoms): 159 to 242 s each on 16 vCPUs (AMD EPYC).", "r²SCAN optical spectrum in VASP, 4 runs (98 to 103 atoms): 405 to 629 s each on 16 vCPUs (AMD EPYC, Intel Xeon)."]}